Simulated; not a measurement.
{"material": "P4/mmm CoPt(100) on P6₃/mmc Co(10-10)", "family": "joints between two conductors", "design": {"substrate": "Co", "film": "CoPt", "fit": 1}, "method": "One abrupt interface between two stoichiometric slabs in vacuum, at 0 K, with the film strained to the substrate. Indices are on the axes of each space group's standard setting. Each crystal was relaxed beforehand in r²SCAN+rVV10 in VASP. The learned potential PET-MAD ranked its faces and endings, and with D3 chose the arrangement, and but for magnetic metals and some other magnets set the film's thinning and inner displacements and each slab's far face, which DFT holds as they are. r²SCAN+rVV10 in our DFT code (PAW, 480 eV, dipole correction) relaxed up to 6 Å on each side of the interface, and the same atoms of each slab alone, for up to three pairs of endings. The values are those of the pair with the highest work of separation less the cost of its two cuts, which is the potential's less what the bare slabs gain in DFT.", "check_against_measurements": {"summary": "The works were compared with published values for 30 pairs. The 6 pairs of solid elements, whose values rest on estimated surface energies, were 0.27 J/m² off (root mean square), but the 24 of a metal on a carbide, nitride or boride, mostly measured as liquid drops and then raised by 28% (the median by which the solid metals' calculated surface energies exceed their liquids' measured surface tensions), were 1.3 J/m² too high on average, and their differences hardly beat predicting none (1.15 against 1.26 J/m²). The work functions of 41 faces, nearly all of elements, were 0.31 eV off, and 0.11 eV too low on average. Works between other compounds, and the distance, are unchecked. About a fifth of the library was added after this comparison: most of its magnets, ordered alloys and semimetals, every crystal of over 24 atoms, and those with Pr, Nd or a noble gas.", "properties": {"work of separation": {"bar": "missed, with an error in a change of 1.18 J/m², against a bar of 0.45 and 1.44 for predicting no change", "least_change_taken_as_resolved": "1.45 J/m²"}, "contact potential": {"bar": "missed, with an error in a change of 0.41 eV, against a bar of 0.30 and 0.82 for predicting no change", "least_change_taken_as_resolved": "0.45 eV"}}}, "warnings": ["Nothing tests how far the two crystals would react in time, or whether this interface could be grown. Other faces, endings or oxygen contents can give very different values."], "substrate": {"formula": "Co", "space_group": "P6_3/mmc", "lattice_lengths_A": [2.466, 2.466, 4.003], "face": "(10-10)", "cells_in_the_ending": 1, "outer_planes_before_relaxing": "Co, Co at 0.7 Å, Co at 2.1 Å, Co at 2.8 Å", "bare_work_function_eV": 4.83}, "film": {"formula": "CoPt", "space_group": "P4/mmm", "lattice_lengths_A": [2.672, 2.672, 3.711], "face": "(100)", "cells_in_the_ending": 1, "outer_planes_before_relaxing": "Co, Pt at 1.3 Å, Co at 2.7 Å", "on_the_relaxed_bare_face": "each element's outermost atom lies at a depth of 0.0 Å for Co and 1.0 Å for Pt", "note": "The lattice lengths are the unstrained crystal's, and the bare levels the strained film's.", "bare_work_function_eV": 4.53}, "fit": "5 cells of CoPt(100) on 5 of Co(10-10), with [011] along [1-21-3], in 49.4 Å² and 110 atoms; the film is strained by +3.3% and −3.6% in the plane and +0.2% along its normal", "values": {"work_of_separation_J_per_m2": 4.1, "shortest_distance_across_A": 2.23, "contact_potential_eV": -0.3}, "standard_errors": {"work_of_separation_J_per_m2": 0.01, "contact_potential_eV": 0.11, "shortest_distance_across_A": 0.09}, "definitions": {"work_of_separation_J_per_m2": "The energy to part the interface into two relaxed slabs, with the film still strained.", "shortest_distance_across_A": "The shortest distance between an atom of the substrate and one of the film.", "contact_potential_eV": "The film's work function less the substrate's, on the bare faces that join.", "standard_errors": "Rough allowances for tied endings, a field in a slab, charge in r²SCAN's bands or a semimetal's gap on the k-mesh. They aren't statistical, and leave out the method's own error."}, "search": ["the learned potential PET-MAD, with D3's dispersion, relaxed 32 placings of 2 pairs of endings, and has a work of separation of 4.02 J/m² for this one", "Co ends, before relaxing and in one cell of its face, in Co, Co at 0.7 Å, Co at 2.1 Å, Co at 2.8 Å", "CoPt ends, before relaxing and in one cell of its face, in Co, Pt at 1.3 Å, Co at 2.7 Å", "CoPt's (100) is (110) on the fcc-like axes that are often used for it", "the potential has no spin, and was given Ni in place of Co", "in the search, ferromagnetic Co kept its bulk's structure throughout", "in the search, ferromagnetic CoPt kept its bulk's structure throughout"], "other_endings": ["in the same DFT with CoPt ending in Pt, Co at 1.3 Å, Pt at 2.7 Å, which ranks 0.30 J/m² behind: contact potential −0.08 eV and work of separation 4.08 J/m², with a bare work function of 4.75 eV for CoPt and Pt–Co nearest across (its joined cell's furthest atom, of Co, moved 0.25 Å)", "another pair of endings ties with the first, in this ranking or in the potential's alone, so its values could have come first"], "bonding": "shortest distance across 2.23 Å (Co–Co, the film's atom first); contacts within 1.17 times their covalent radii and 0.7 Å of both atoms' shortest: Co–Co 36.5 per nm² at 2.23–2.83 Å, Pt–Co 8.1 per nm² at 2.76–2.89 Å", "structure": {"cell_A": [[2.466, 4.003, 0.0], [-9.865, 4.003, 0.0], [0.0, 0.0, 38.4]], "symbols": "Co Co Co Co Co Co Co Co Co Co Co Co Co Co Co Co Co Co Co Co Co Co Co Co Co Co Co Co Co Co Co Co Co Co Co Co Co Co Co Co Co Co Co Co Co Co Co Co Co Co Co Co Co Co Co Co Co Co Co Co Pt Co Pt Co Pt Co Pt Co Pt Co Pt Co Pt Co Pt Co Pt Co Pt Co Pt Co Pt Co Pt Co Pt Co Pt Co Pt Co Pt Co Pt Co Pt Co Pt Co Pt Co Pt Co Pt Co Pt Co Pt Co", "substrate_atoms": 60, "positions_from_the_learned_potential_A": [[-6.17, 7.0, 6.6], [-7.4, 5.0, 7.31], [-4.93, 7.0, 8.74], [-6.17, 5.0, 9.45], [-6.17, 7.0, 10.87], [-7.4, 5.0, 11.59], [-4.93, 7.0, 13.01], [-6.17, 5.0, 13.72], [-6.17, 7.0, 15.15], [-7.4, 5.0, 15.86], [-4.93, 7.0, 17.28], [-6.17, 5.0, 17.99], [-6.17, 3.0, 6.6], [-4.93, 5.0, 7.31], [-4.93, 3.0, 8.74], [-3.7, 5.0, 9.45], [-6.17, 3.0, 10.87], [-4.93, 5.0, 11.59], [-4.93, 3.0, 13.01], [-3.7, 5.0, 13.72], [-6.17, 3.0, 15.15], [-4.93, 5.0, 15.86], [-4.93, 3.0, 17.28], [-3.7, 5.0, 17.99], [-3.7, 3.0, 6.6], [-2.47, 5.0, 7.31], [-2.47, 3.0, 8.74], [-1.23, 5.0, 9.45], [-3.7, 3.0, 10.87], [-2.47, 5.0, 11.59], [-2.47, 3.0, 13.01], [-1.23, 5.0, 13.72], [-3.7, 3.0, 15.15], [-2.47, 5.0, 15.86], [-2.47, 3.0, 17.28], [-1.23, 5.0, 17.99], [1.23, 3.0, 6.6], [0.0, 1.0, 7.31], [-7.4, 7.0, 8.74], [-8.63, 5.0, 9.45], [1.23, 3.0, 10.87], [0.0, 1.0, 11.59], [-7.4, 7.0, 13.01], [-8.63, 5.0, 13.72], [1.23, 3.0, 15.15], [0.0, 1.0, 15.86], [-7.4, 7.0, 17.28], [-8.63, 5.0, 17.99], [-1.23, 3.0, 6.6], [-2.47, 1.0, 7.31], [-0.0, 3.0, 8.74], [-1.23, 1.0, 9.45], [-1.23, 3.0, 10.87], [-2.47, 1.0, 11.59], [-0.0, 3.0, 13.01], [-1.23, 1.0, 13.72], [-1.23, 3.0, 15.15], [-2.47, 1.0, 15.86], [-0.0, 3.0, 17.28], [-1.23, 1.0, 17.99], [-5.95, 3.34, 31.8], [-4.72, 5.35, 30.46], [-5.95, 3.34, 29.12], [-4.72, 5.35, 27.78], [-5.95, 3.34, 26.44], [-4.72, 5.35, 25.11], [-5.95, 3.34, 23.77], [-4.72, 5.35, 22.43], [-5.95, 3.34, 21.09], [-4.72, 5.35, 19.75], [-6.94, 5.75, 31.8], [-8.17, 3.75, 30.46], [-6.94, 5.75, 29.12], [-8.17, 3.75, 27.78], [-6.94, 5.75, 26.44], [-8.17, 3.75, 25.11], [-6.94, 5.75, 23.77], [-8.17, 3.75, 22.43], [-6.94, 5.75, 21.09], [-8.17, 3.75, 19.75], [-1.52, 2.54, 31.8], [-0.28, 4.55, 30.46], [-1.52, 2.54, 29.12], [-0.28, 4.55, 27.78], [-1.52, 2.54, 26.44], [-0.28, 4.55, 25.11], [-1.52, 2.54, 23.77], [-0.28, 4.55, 22.43], [-1.52, 2.54, 21.09], [-0.28, 4.55, 19.75], [1.94, 4.15, 31.8], [0.7, 2.14, 30.46], [1.94, 4.15, 29.12], [0.7, 2.14, 27.78], [1.94, 4.15, 26.44], [0.7, 2.14, 25.11], [1.94, 4.15, 23.77], [0.7, 2.14, 22.43], [1.94, 4.15, 21.09], [0.7, 2.14, 19.75], [-2.5, 4.95, 31.8], [-3.73, 2.94, 30.46], [-2.5, 4.95, 29.12], [-3.73, 2.94, 27.78], [-2.5, 4.95, 26.44], [-3.73, 2.94, 25.11], [-2.5, 4.95, 23.77], [-3.73, 2.94, 22.43], [-2.5, 4.95, 21.09], [-3.73, 2.94, 19.75]], "relaxed_positions_A": [[-6.17, 7.0, 6.6], [-7.4, 5.0, 7.31], [-4.93, 7.0, 8.74], [-6.17, 5.0, 9.45], [-6.17, 7.0, 10.87], [-7.4, 5.0, 11.59], [-4.94, 7.01, 13.02], [-6.16, 5.02, 13.74], [-6.19, 7.04, 15.23], [-7.34, 4.99, 15.88], [-4.97, 6.84, 17.38], [-6.26, 4.84, 18.23], [-6.17, 3.0, 6.6], [-4.93, 5.0, 7.31], [-4.93, 3.0, 8.74], [-3.7, 5.0, 9.45], [-6.17, 3.0, 10.87], [-4.93, 5.0, 11.59], [-4.94, 3.01, 13.02], [-3.7, 4.99, 13.72], [-6.2, 2.97, 15.15], [-4.93, 4.99, 15.89], [-5.01, 3.01, 17.27], [-3.65, 4.87, 17.94], [-3.7, 3.0, 6.6], [-2.47, 5.0, 7.31], [-2.47, 3.0, 8.74], [-1.23, 5.0, 9.45], [-3.7, 3.0, 10.87], [-2.47, 5.0, 11.59], [-2.46, 2.99, 13.02], [-1.23, 5.01, 13.72], [-3.7, 2.99, 15.18], [-2.47, 5.0, 15.8], [-2.38, 2.98, 17.28], [-1.28, 5.12, 17.92], [1.23, 3.0, 6.6], [0.0, 1.0, 7.31], [-7.4, 7.0, 8.74], [-8.63, 5.0, 9.45], [1.23, 3.0, 10.87], [0.0, 1.0, 11.59], [-7.4, 7.0, 13.03], [-8.63, 5.0, 13.76], [1.25, 2.95, 15.23], [-0.07, 1.0, 15.89], [-7.4, 7.0, 17.51], [-8.63, 4.99, 17.78], [-1.23, 3.0, 6.6], [-2.47, 1.0, 7.31], [0.0, 3.0, 8.74], [-1.23, 1.0, 9.45], [-1.23, 3.0, 10.87], [-2.47, 1.0, 11.59], [0.01, 2.99, 13.02], [-1.24, 0.98, 13.75], [-1.21, 3.02, 15.16], [-2.47, 1.01, 15.9], [0.03, 3.13, 17.39], [-1.16, 1.13, 18.24], [-5.95, 3.35, 31.45], [-4.72, 5.35, 30.11], [-5.95, 3.35, 28.77], [-4.72, 5.35, 27.43], [-5.95, 3.35, 26.09], [-4.72, 5.35, 24.75], [-5.95, 3.35, 23.44], [-4.71, 5.37, 22.17], [-5.83, 3.45, 20.73], [-4.71, 5.59, 19.77], [-6.94, 5.75, 31.45], [-8.17, 3.75, 30.11], [-6.94, 5.75, 28.77], [-8.17, 3.75, 27.43], [-6.94, 5.75, 26.09], [-8.17, 3.75, 24.75], [-6.95, 5.74, 23.43], [-8.15, 3.71, 22.12], [-7.03, 5.73, 20.72], [-8.14, 3.68, 19.56], [-1.51, 2.55, 31.45], [-0.28, 4.55, 30.11], [-1.51, 2.55, 28.77], [-0.28, 4.55, 27.43], [-1.51, 2.55, 26.09], [-0.28, 4.55, 24.75], [-1.51, 2.54, 23.43], [-0.28, 4.53, 22.16], [-1.65, 2.46, 20.71], [-0.28, 4.31, 19.73], [1.94, 4.15, 31.45], [0.71, 2.15, 30.11], [1.94, 4.15, 28.77], [0.71, 2.15, 27.43], [1.94, 4.15, 26.09], [0.71, 2.15, 24.75], [1.96, 4.15, 23.43], [0.68, 2.19, 22.12], [2.03, 4.19, 20.72], [0.68, 2.23, 19.57], [-2.5, 4.95, 31.45], [-3.73, 2.95, 30.11], [-2.5, 4.95, 28.77], [-3.73, 2.95, 27.43], [-2.5, 4.95, 26.09], [-3.73, 2.95, 24.75], [-2.49, 4.95, 23.41], [-3.73, 2.96, 22.16], [-2.48, 4.97, 20.66], [-3.75, 2.99, 19.39]], "largest_force_eV_per_A": 0.043}, "run_times": ["structure search with the learned potential PET-MAD and D3 (110 atoms): 125 s on 16 vCPUs (AMD EPYC).", "r²SCAN+rVV10 relaxation of a slab in our DFT code, 5 runs (50 to 110 atoms): 103 to 3,752 s each on 16 vCPUs (AMD EPYC).", "r²SCAN+rVV10 single point of a slab in our DFT code, 2 runs (110 atoms): 710 to 724 s each on 60 vCPUs (AMD EPYC, Intel Xeon).", "r²SCAN+rVV10 single point of a slab in our DFT code, 3 runs (50 to 60 atoms): 169 to 323 s each on 16 vCPUs (AMD EPYC, Intel Xeon)."]}